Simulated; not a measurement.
{"formula": "Sr3Ca4Sn3N2", "space_group": "Cmmm", "property": "orbital make-up of the electronic states", "method": {"name": "r²SCAN, with Löwdin's projections of the states", "program": "our DFT code", "known_error": "In our tests on 61 crystals, our DFT code and VASP agreed within 0.05 eV on a centre and 1 point on a share nine times in ten, but another choice of orbitals often changes a share by 10 to 60% of itself, and typically moves a centre by 0.1 eV, or by 0.3 for an early metal's d and 0.7 for a metal's p."}, "notes": ["Our DFT code projects the states on free atoms' orbitals, made orthogonal by Löwdin's method, and our own script averages over energy, so counts and shares are approximate.", "A shell's centre is the mean energy of the middle 80% of its filled states, over all its element's atoms, and its marks are the means around their 10% and 90% points. Its count includes its share of the bonds, so a formally empty shell has one too.", "What a shell has below the lowest energy that is counted, as in the 2s bands of N, O and F, is left out, so its count can be short.", "Energies are from the Fermi level, and states are counted down to −12 eV, or −17 for Sn 5s. A shell may have gaps between its marks, so its centre is a mean and needn't be a level. Weight in a distant band can pull a mark far out, and the centre too.", "Densities of states are of both spins, and are converged to about 5%, except beside narrow peaks and in dips. Those at the Fermi level are averaged over about 0.1 eV, so beside a steep edge they take in its tail.", "The rest of the states lies in shells that aren't named, such as most elements' outer s, or in no orbital, as between the atoms. Most metals' empty p shells aren't projected on, so their neighbours' counts and shares take in part of that weight.", "The empty d shells of Sr and Ca are projected on for the shares, and not for the counts.", "The d shells of Sr and Ca are wide enough to take in part of the neighbours' states, so their weight at the Fermi level can be too high.", "These states are calculated without spin–orbit coupling, which would split Sn 5p."], "structure": {"cell": {"a": 4.87, "b": 25.689, "c": 5.04}, "sites": [["Sr", "2a", 0, 0, 0], ["Sr", "4i", 0, 0.1971, 0], ["Ca", "4i", 0, 0.4037, 0], ["Ca", "4j", 0, 0.0924, 0.5], ["Sn", "2c", 0.5, 0, 0.5], ["Sn", "4j", 0, 0.2902, 0.5], ["N", "4i", 0, 0.1024, 0]], "relaxed_in": "r²SCAN", "starting_structure": "a calculated one from the Open Quantum Materials Database"}, "values": {"filled_shells": {"Sn 5s": {"electrons_per_atom": 1.7, "centre_eV": -7.1, "lower_mark_eV": -8.6, "upper_mark_eV": -5.3}, "Sn 5p": {"electrons_per_atom": 3.8, "centre_eV": -1.73, "lower_mark_eV": -3.4, "upper_mark_eV": -0.7}, "N 2p": {"electrons_per_atom": 4.9, "centre_eV": -2.02, "lower_mark_eV": -2.9, "upper_mark_eV": -1.3}}, "states_at_the_fermi_level_per_eV_per_atom": 0.14, "mean_states_per_eV_per_atom_in_ranges_from_the_fermi_level": {"−1.5 to 0 eV": 0.5, "−0.3 to 0 eV": 0.11, "0 to 0.3 eV": 0.27, "0 to 1.5 eV": 0.27}, "shares_at_the_fermi_level_percent": {"Sn 5p": 43, "Sr 4d": 21, "Ca 3d": 14, "Sn 5s": 6, "N 2p": 5, "the rest": 12}, "states_at_the_fermi_level_per_eV_per_atom_of_its_element": {"Sr 4d": 0.12, "Ca 3d": 0.058, "Sn 5s": 0.036, "Sn 5p": 0.24, "N 2p": 0.038}}, "ground_state": {"method": "r²SCAN", "program": "our DFT code", "energy_above_hull_meV_per_atom": 20, "magnetic_order": "none"}, "notes_on_the_results": {"notes": ["Within 1.5 eV of the Fermi level the density of states, per eV and atom and averaged over about 0.1 eV, is highest (1.26) at −1.35 eV. It stays above half of that from −2.78 to −1.07 eV, which reaches beyond those 1.5 eV. Within 1.5 eV of the Fermi level it is lowest (0.095) at −0.10 eV."]}, "run_times": {"this_property": ["Our DFT code, r²SCAN single point with density of states, 2 runs (12 atoms, 448 k-points, 2,548-point k-mesh for the density of states): 38 to 76 s each on 16 vCPUs.", "Of these, the runs added for the analysis of the shells (methods run: r²SCAN) used 10 vCPU-minutes.", "Of these, the runs added for the analysis of the Fermi level (methods run: r²SCAN) used 20 vCPU-minutes.", "A calculation may also rest on runs that weren't added for it."]}}